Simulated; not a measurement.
{"formula": "Sc6CSe3", "space_group": "P2_1/c", "property": "plasma frequency and Fermi velocity", "method": {"name": "r²SCAN", "program": "The DFT code and BoltzTraP2 26.3.1", "known_error": "In our tests on 28 metals, its plasma frequencies missed the measured ones by 13% in the median and were mostly too high, most of all in the magnets Fe and FeSn, at 1.7 and 2.6 times the measured."}, "notes": ["BoltzTraP2 interpolated the bands from 1151 irreducible k-points. The sums over the Fermi surface are at 300 K, without spin–orbit coupling. The plasma frequency is Drude's, unscreened. All electrons are taken to have one mean free path λ, which isn't calculated. Correlations that make electrons heavier are left out."], "values": {"plasma_frequency_eV": 1.55, "rms_fermi_velocity_1e5_m_per_s": 1.68, "resistivity_times_mean_free_path_1e-16_ohm_m2": 36.6, "lowest_plasma_frequency_eV": 1.45, "highest_plasma_frequency_eV": 1.72, "resistivity_times_mean_free_path_along_best_axis_1e-16_ohm_m2": 29.5, "resistivity_times_mean_free_path_along_worst_axis_1e-16_ohm_m2": 42.2}, "structure": {"cell": {"a": 6.116, "b": 6.981, "c": 10.715, "beta": 123.09}, "sites": [["Sc", "4e", 0.0736, 0.037, 0.2315], ["Sc", "4e", 0.2003, 0.7134, 0.0603], ["Sc", "4e", 0.3744, 0.1585, 0.0516], ["C", "2a", 0, 0, 0], ["Se", "2d", 0.5, 0, 0.5], ["Se", "4e", 0.3084, 0.1179, 0.7477]], "relaxed_in": "r²SCAN", "starting_structure": "a calculated one from the Alexandria database"}, "ground_state": {"method": "r²SCAN", "program": "dft", "energy_above_hull_meV_per_atom": 91, "magnetic_order": "none"}, "notes_on_the_results": {"notes": ["The plasma frequency is 1.72 eV at 7° from a, 1.46 at 7° from the normal to the ab plane and 1.45 along b, with a root mean square of 1.55. On their own k-mesh, these sums have 0.62 states per eV and atom at the Fermi level.", "The resistivity times λ is 29.5 × 10⁻¹⁶ Ω m² at 11° from a, 41.0 at 11° from the normal to the ab plane and 42.2 along b, with a harmonic mean of 36.6."]}, "run_times": {"this_property": ["r²SCAN single point with band energies, 7 runs (20 atoms, 120 k-points): from 20 s (bands at 164 k-points) to 2.2 min (bands at 1,151 k-points) on 16 vCPUs, summing to 7.2 min.", "BoltzTraP2, band interpolation and Boltzmann transport, 4 runs (20 atoms, 11 bands): from 3 s (63 irreducible k-points) to 9 s (1,151 irreducible k-points) on 4 vCPUs (AMD EPYC), summing to 18 s.", "Together these used 1.9 vCPU-hours."]}}